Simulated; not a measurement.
{"formula": "Hf2RhIr", "space_group": "Pmmn", "property": "electric field gradients and quadrupole couplings", "method": {"name": "r²SCAN", "program": "dft", "known_error": "These runs use's own PAW data, which differ from the ground state's."}, "notes": ["The gradients are for atoms at rest. Vzz is the tensor's principal value of largest size. A coupling is the size of eQVzz/h, for the isotope's tabulated quadrupole moment Q (Stone, IAEA, INDC(NDS)-0833, 2021).", "Spin–orbit coupling is left out, which can move the gradients at and beside Hf and Ir. In our tests it moved some heavy elements' by next to nothing, and Bi's in Bi₂Se₃ by over half."], "caution": "Some of these results are doubtful; see the notes after them.", "structure": {"origin_choice": 2, "cell": {"a": 4.632, "b": 6.162, "c": 4.856}, "sites": [["Hf", "4e", 0.25, 0.5017, 0.235], ["Rh", "2a", 0.25, 0.25, 0.6992], ["Ir", "2b", 0.25, 0.75, 0.726]], "relaxed_in": "r²SCAN", "starting_structure": "a calculated one from the Open Quantum Materials Database"}, "values": {"sites": {"Hf": {"Vzz_1e21_V_per_m2": 5.56, "asymmetry": 0.21, "isotope": "177Hf", "quadrupole_coupling_size_MHz": 453, "highest_NQR_line_MHz": 96.7}, "Rh": {"Vzz_1e21_V_per_m2": 0.16, "asymmetry": 0.13}, "Ir": {"Vzz_1e21_V_per_m2": 3.66, "asymmetry": 0.2, "Vzz_axis": "along a", "isotope": "191Ir", "quadrupole_coupling_size_MHz": 72.3, "highest_NQR_line_MHz": 36.4}}}, "ground_state": {"method": "r²SCAN", "program": "dft", "energy_above_hull_meV_per_atom": 75, "magnetic_order": "none"}, "notes_on_the_results": {"notes": ["By Löwdin's projections in the DFT code, Ir's d orbitals hold 7.97 electrons, and dxy + dx²−y² − (dxz + dyz)/2 − dz² is −0.01, with z along the axis of Vzz. These counts move charge from anions to cations, so they compare only between sites with like neighbours, and to about 0.03 electron. A positive imbalance makes Vzz more positive, but uneven p orbitals, which aren't counted, often outweigh it.", "The gradient at Ir is less sure than the known error says.", "At Hf and Rh, a coarser mesh of k-points may change the gradient by up to a quarter, or by 0.04 × 10²¹ V/m² where it is small.", "The remaining notes are on the crystal's structure and ground state.", "The crystal lies 75 meV per atom above another structure of this formula, one from OQMD in space group Cmcm."]}, "run_times": {"this_property": ["r²SCAN single point with electric field gradients (8 atoms, 2,808 k-points): 45 s on 16 vCPUs (Intel Xeon).", "r²SCAN single point with electric field gradients on a coarser k-mesh as a check (8 atoms, 1,386 k-points): 1.8 min on 4 vCPUs (Intel Xeon).", "r²SCAN single point (8 atoms, 630 k-points): 66 s on 4 vCPUs (Intel Xeon).", "Together these used 24 vCPU-minutes."]}}